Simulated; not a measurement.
{"formula": "Mg3Au3Ga2", "space_group": "C2/m", "property": "orbital make-up of the electronic states", "method": {"name": "r²SCAN, with Löwdin's projections of the states", "program": "our DFT code", "known_error": "In our tests on 61 crystals, our DFT code and VASP agreed within 0.05 eV on a centre and 1 point on a share nine times in ten, but another choice of orbitals often changes a share by 10 to 60% of itself, and typically moves a centre by 0.1 eV, or by 0.3 for an early metal's d and 0.7 for a metal's p."}, "notes": ["Our DFT code projects the states on free atoms' orbitals, made orthogonal by Löwdin's method, and our own script averages over energy, so counts and shares are approximate.", "A shell's centre is the mean energy of the middle 80% of its filled states, over all its element's atoms, and its marks are the means around their 10% and 90% points. Its count includes its share of the bonds, so a formally empty shell has one too.", "Energies are from the Fermi level, and states are counted down to −12 eV, or −17 for Ga 4s and Ga 4p. A shell may have gaps between its marks, so its centre is a mean and needn't be a level. Weight in a distant band can pull a mark far out, and the centre too.", "Densities of states are of both spins, and are converged to about 5%, except beside narrow peaks and in dips. Those at the Fermi level are averaged over about 0.1 eV, so beside a steep edge they take in its tail.", "These states are calculated without spin–orbit coupling, which would split Au 5d."], "caution": "Some of these results are doubtful; see the notes after them.", "structure": {"cell": {"a": 18.306, "b": 3.344, "c": 4.625, "beta": 94.34}, "sites": [["Mg", "2a", 0, 0, 0], ["Mg", "4i", 0.1196, 0, 0.5445], ["Au", "2d", 0, 0.5, 0.5], ["Au", "4i", 0.3692, 0, 0.9651], ["Ga", "4i", 0.2471, 0, 0.2545]], "relaxed_in": "r²SCAN", "starting_structure": "a calculated one from the Alexandria database"}, "values": {"filled_shells": {"Au 5d": {"electrons_per_atom": 9.8, "centre_eV": -5.18, "lower_mark_eV": -6.2, "upper_mark_eV": -4.0}, "Ga 4s": {"electrons_per_atom": 1.4, "centre_eV": -6.03, "lower_mark_eV": -10.0, "upper_mark_eV": -1.3}, "Ga 4p": {"electrons_per_atom": 2.4, "centre_eV": -3.93, "lower_mark_eV": -8.4, "upper_mark_eV": -0.6}}, "states_at_the_fermi_level_per_eV_per_atom": 0.32, "mean_states_per_eV_per_atom_in_ranges_from_the_fermi_level": {"−1.5 to 0 eV": 0.3, "−0.3 to 0 eV": 0.3, "0 to 0.3 eV": 0.3, "0 to 1.5 eV": 0.28}, "shares_at_the_fermi_level_percent": {"Ga 4p": 30, "Ga 4s": 9, "Au 5d": 7, "the rest": 54}, "states_at_the_fermi_level_per_eV_per_atom_of_its_element": {"Au 5d": 0.062, "Ga 4s": 0.11, "Ga 4p": 0.37}}, "ground_state": {"method": "r²SCAN", "program": "our DFT code", "energy_above_hull_meV_per_atom": 82, "magnetic_order": "none"}, "notes_on_the_results": {"notes": ["Within 1.5 eV of the Fermi level the density of states, per eV and atom and averaged over about 0.1 eV, is highest (0.32) at −0.35 eV. Within 1.5 eV of the Fermi level it is lowest (0.23) at +1.20 eV.", "The rest of the states lies in shells that aren't named, such as most elements' outer s, or in no orbital, as between the atoms. At the Fermi level it is so large that the named shells are a poor description. Most metals' empty p shells aren't projected on, so their neighbours' counts and shares take in part of that weight."]}, "run_times": {"this_property": ["Our DFT code, r²SCAN single point with density of states (8 atoms, 968 k-points, 5,600-point k-mesh for the density of states): 2.0 min on 16 vCPUs (Intel Xeon)."]}}